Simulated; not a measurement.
{"formula": "BaNiIn", "space_group": "C2/m", "property": "relaxed structure and formation energy", "method": {"name": "r²SCAN", "program": "dft", "known_error": "On alloys and other crystals with few anions or none in our tests, it missed measured formation enthalpies by 0.05 eV per atom and volumes by 1.5% on average. Its competing phases and elements may have used any of our builds. Put on one zero, their energies agreed within 0.13 meV per atom in nine of ten, but about one magnetic run in fifty ended in another state."}, "notes": ["A learned potential took the relaxation's first steps, and DFT finished it. No distortion of lower symmetry was looked for, except any that an order of spins or orbitals brings, so the crystal may be unstable against one.", "The hull is built from a list of measured and predicted phases of these elements, in the same method. Most of those were relaxed by a learned potential and then loosely by DFT, which in a few left the potential's cell as it was.", "In our tests the cohesive energies of 22 transition metals missed by 0.4 eV per atom on average, and a compound carries its elements' errors in proportion.", "The states at the Fermi level are averaged over about 0.1 eV.", "The formation energy is relative to bcc Ba, ferromagnetic fcc Ni and tetragonal In.", "Our list of phases has no other structure of this formula, so none was compared."], "values": {"formation_energy_eV_per_atom": -0.317, "energy_above_hull_meV_per_atom": 70, "cohesive_energy_eV_per_atom": 3.35, "band_gap_eV": 0.0, "states_at_fermi_level_per_eV_per_atom": 0.58, "unenhanced_sommerfeld_coefficient_mJ_per_K2_per_mol_of_atoms": 1.36, "density_g_per_cm3": 6.14, "volume_Å3_per_atom": 28.04, "magnetic_order": "none", "dimensions_of_bonding": 3, "is_polar": false, "nearest_neighbours_Å": {"Ni–Ni": 2.53, "Ni–In": 2.58, "Ba–Ni": 2.99}, "neighbours": {"Ba": "4 Ni (1 at 2.99, 2 at 3.48 and 1 at 3.58 Å) and 7 In at 3.64 to 3.82 Å", "Ni": "2 Ni at 2.53 Å, 3 In (2 at 2.58 and 1 at 2.60 Å) and 4 Ba (1 at 2.99, 2 at 3.48 and 1 at 3.58 Å)", "In": "3 Ni (2 at 2.58 and 1 at 2.60 Å), 7 Ba at 3.64 to 3.82 Å and 1 In at 3.83 Å"}, "lowest_mixture_of_other_formulas": [{"formula": "BaIn", "space_group": "Cmcm", "share_of_atoms": 0.667, "formation_energy_eV_per_atom": -0.579, "structure_is_from": "the Materials Project"}, {"formula": "Ni", "share_of_atoms": 0.333}], "energy_above_that_mixture_meV_per_atom": 70}, "structure": {"cell": {"a": 13.1, "b": 4.31, "c": 6.036, "beta": 99.18}, "sites": [["Ba", "4i", 0.1168, 0, 0.317], ["Ni", "4i", 0.2168, 0, 0.9052], ["In", "4i", 0.3914, 0, 0.1776]], "relaxed_in": "r²SCAN", "before_relaxation": {"source": "a calculated one from the Alexandria database", "space_group": "C2/m", "cell": {"a": 13.112, "b": 4.432, "c": 6.009, "beta": 100.31}, "sites": [["Ba", "4i", 0.1169, 0, 0.3172], ["Ni", "4i", 0.2155, 0, 0.8983], ["In", "4i", 0.3912, 0, 0.1843]]}}, "notes_on_the_results": {"notes": ["The relaxed crystal is itself among the listed phases, one from Alexandria.", "No lower state came from starting with parallel or opposed spins."]}, "run_times": {"relaxation_and_ground_state": ["The learned potential PET-OMat, first guess at the structure, which DFT may not use (6 atoms): 10 s on 4 vCPUs (AMD EPYC).", "r²SCAN single point, 10 runs (6 atoms): from 8 s (192 k-points, light settings) to 27 s (576 k-points) on 4 vCPUs (AMD EPYC), summing to 2.8 min.", "r²SCAN single point, 4 runs (12 atoms, spin-polarised, light settings): from 12 s (96 k-points) to 15 s (120 k-points) on 16 vCPUs (AMD EPYC), summing to 53 s.", "r²SCAN relaxation (6 atoms, 240 k-points, 7 steps): 14 s on 16 vCPUs (AMD EPYC).", "r²SCAN single point with band energies (6 atoms, 270 k-points, bands at 348 k-points): 10 s on 16 vCPUs (AMD EPYC).", "Together these used 32 vCPU-minutes."]}}